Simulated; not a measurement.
{"formula": "ZnZrN2", "space_group": "P3m1", "property": "point defect", "of": {"defect": "O on N's site", "site": ["N", "1a", 0, 0, 0.6332]}, "method": {"name": "r²SCAN supercell at one k-point, searched from several starting structures in PBEsol, corrected for its size, and set against HSE06's band edges", "program": "VASP 6.6.1, with our DFT code for the band edges and the permittivity, and pydefect 0.10.1 for the correction", "known_error": "Twenty donors' levels were 0.15 eV from measured ones on average, but the seven deeper than 0.1 eV were 0.4 off and the worst 1.4; formation energies were 0.5 eV off for Schottky and Frenkel pairs, nearly all in halides, and a like calculation of neutral oxygen vacancies was 0.8 eV off."}, "notes": ["Charges from +1 to −1 were calculated, in a supercell of 72 atoms whose images lie 9.8 Å apart. There, at one mean-value k-point, away from Γ, VASP relaxed eleven defect structures with PBEsol, and then, with r²SCAN, the best at each charge that the defect held. A relaxation stops, often at its first step in the second functional, once it is predicted to gain under 4 meV more in the first or 8 meV in the second, and that gain is counted. One that runs out of steps may have up to 50 meV left. The size correction (after Kumagai and Oba) uses a static permittivity of 14 to 48 by axis. Of two sites it is on the one that is lowest at a charge of +1, by 0.31 eV in PBEsol. Its other charges were started only there, and on another site its levels may differ.", "The remaining notes are on the crystal's structure and ground state.", "The gap in r²SCAN is typically 20 to 30% too narrow, by our tests."], "caution": "Some of these results are doubtful; see the notes after them.", "values": {"host_band_gap_eV": 3.21, "stable_charges": [1, 0], "further_charges_may_be_stable": true, "transition_levels": [{"charges": "+1/0", "above_valence_band_eV": null, "below_conduction_band_eV": null}], "formation_energy_with_fermi_level_at_valence_band_top_eV": {"+1": -1.24, "0": null}, "formation_energy_with_fermi_level_in_mid_gap_eV": 0.36, "growth_for_these_energies": {"chemical_potentials_from_elements_at_0_K_eV": {"O": -3.87, "N": -0.41}, "in_equilibrium_with": ["elemental Zn", "solid Zr₃N₄ from the Materials Project", "solid Zr₂ON₂ from the Materials Project"]}}, "structure": {"cell": {"a": 3.279, "c": 5.274}, "sites": [["Zn", "1a", 0, 0, 0], ["Zr", "1b", "1/3", "2/3", 0.4479], ["N", "1a", 0, 0, 0.6332], ["N", "1c", "2/3", "1/3", 0.1898]], "relaxed_in": "r²SCAN", "starting_structure": "a calculated one from the Materials Project"}, "ground_state": {"method": "r²SCAN", "program": "our DFT code", "energy_above_hull_meV_per_atom": 0, "magnetic_order": "none"}, "notes_on_the_results": {"notes": ["Aligned by the mean electrostatic potential, HSE06's valence-band top lies 0.52 eV below r²SCAN's, and its conduction-band bottom 0.21 eV above r²SCAN's, whose gap is 2.48 eV with the supercell's settings. Unless it is said below, a deep level stays put while those edges move, so its depth changes by that edge's shift.", "The level (+1/0) isn't settled: at a charge of 0, the search for a trapped electron found only one that has at most a quarter of its orbital on any one atom, and whose depth this method can't give. It isn't known whether the defect can turn negative.", "At a charge of +1, it has 1 Zn at 1.99 Å and 3 Zr at 2.19 to 2.22 Å, where N had 1 Zn at 1.93 Å and 3 Zr at 2.13 Å.", "By these energies the crystal can't form from N₂ at 1000 K and 1 bar (−1.03 eV for N), so the growth that needs the least of that gas is taken, whether or not it is the best.", "At a charge of −1 the extra electrons spread widely from each of the search's usual starting structures that settled in PBEsol, whose conduction band lies too low. So four distorted starting structures were relaxed again at a k-point where that band lies 0.21 eV higher. None gave a settled structure with those electrons localised in the gap. A DX centre isn't ruled out.", "These further numbers aren't settled. A state at a charge of 0 isn't counted, since a carrier might trap itself more deeply. A state at a charge of −1 isn't counted, since a carrier is too loosely held for this method to be trusted on its energy. If they are counted, then by r²SCAN's own states, at +1, 0 and −1, (+1/0) lies 0.15 eV below the conduction-band bottom, and (0/−1) lies 0.03 eV below the conduction-band bottom. A carrier in a wide orbital is counted from its band edge there, and moves with it from r²SCAN to HSE06. The energy of an electron in a wide orbital depends on the cell. At its one k-point, the perfect crystal's lowest empty level lies 0.07 eV above the conduction-band bottom. At a charge of 0 the search for a trapped electron found one that is bound by 0.26 eV, but only 19% of it lies on its leading atom. The distortion that traps the electron costs 0.56 eV, so that its light would peak at 2.38 eV.", "These numbers aren't settled, and are only for information. With the Fermi level at the valence-band top, the formation energy came out at 1.95 eV or less at a charge of 0. A bound isn't a run's energy, but that of the next charge with a weakly bound carrier added.", "With the Fermi level less than 1.24 eV above the valence-band top its energy is below zero, so it would form until it had pushed the Fermi level back.", "Only the nearest neighbours are listed, so longer bonds may be left out. HSE06 often makes so wide a gap too narrow, by a few tenths of an eV or, in the widest, by over 2 eV, so levels may lie further from one edge or both than is given, and one just inside the true gap may be missed. The edges' error also passes into the formation energies of charged states, and of those with a shallow or localised carrier."]}, "run_times": {"this_property": ["Our DFT code, r²SCAN single point (4 atoms, 240 k-points): 5 s on 4 vCPUs (AMD EPYC).", "Our DFT code, HSE06 single point with band energies, 2 runs (4 atoms, 240 k-points): 15 s (bands at 1 k-point) and 16 s (bands at 2 k-points) on 16 vCPUs (AMD EPYC).", "Our DFT code, r²SCAN single point with band energies (4 atoms, 450 k-points, bands at 4 k-points): 5 s on 4 vCPUs (AMD EPYC).", "Our DFT code, r²SCAN DFPT Γ-point phonons, permittivity and Born charges with their ground state (4 atoms, 240 k-points, further k-points of its own for the field's response): 20 s on 4 vCPUs (AMD EPYC).", "pydefect, finite-size charge corrections, 15 runs: 2 to 3 s each on 4 vCPUs, summing to 34 s.", "Its runs, timed or not, include those on the perfect crystal, and any on an element, but not those behind its hull of competing phases."]}}